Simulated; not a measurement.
{"formula": "ThGaAl", "space_group": "P-6m2", "property": "plasma frequency and Fermi velocity", "method": {"name": "r²SCAN", "program": "The DFT code and BoltzTraP2 26.3.1", "known_error": "In our tests on 28 metals, its plasma frequencies missed the measured ones by 13% in the median and were mostly too high, most of all in the magnets Fe and FeSn, at 1.7 and 2.6 times the measured."}, "notes": ["BoltzTraP2 interpolated the bands from 3872 irreducible k-points. The sums over the Fermi surface are at 300 K, without spin–orbit coupling. The plasma frequency is Drude's, unscreened. All electrons are taken to have one mean free path λ, which isn't calculated. Correlations that make electrons heavier are left out."], "structure": {"cell": {"a": 4.291, "c": 4.272}, "sites": [["Th", "1a", 0, 0, 0], ["Ga", "1d", "1/3", "2/3", 0.5], ["Al", "1f", "2/3", "1/3", 0.5]], "relaxed_in": "r²SCAN", "starting_structure": "a calculated one from the Alexandria database"}, "values": {"plasma_frequency_eV": 2.05, "rms_fermi_velocity_1e5_m_per_s": 4.37, "resistivity_times_mean_free_path_1e-16_ohm_m2": 54.8, "lowest_plasma_frequency_eV": 1.95, "highest_plasma_frequency_eV": 2.1, "resistivity_times_mean_free_path_along_best_axis_1e-16_ohm_m2": 51.6, "resistivity_times_mean_free_path_along_worst_axis_1e-16_ohm_m2": 62.7}, "ground_state": {"method": "r²SCAN", "program": "dft", "energy_above_hull_meV_per_atom": 0, "magnetic_order": "none"}, "notes_on_the_results": {"notes": ["The plasma frequency is 2.10 eV in the ab plane and 1.95 along c, with a root mean square of 2.05. On their own k-mesh, these sums have 0.19 states per eV and atom at the Fermi level.", "The resistivity times λ is 51.6 × 10⁻¹⁶ Ω m² in the ab plane and 62.7 along c, with a harmonic mean of 54.8."]}, "run_times": {"this_property": ["r²SCAN single point with band energies, 7 runs (3 atoms, 9×9×9 k-mesh): from 4 s (bands at 96 k-points) to 15 s (bands at 576 k-points) on 4 vCPUs, summing to 69 s.", "r²SCAN single point with band energies, 2 runs (3 atoms, 9×9×9 k-mesh): 11 s (bands at 1,456 k-points) and 19 s (bands at 3,872 k-points) on 16 vCPUs (Intel Xeon).", "BoltzTraP2, band interpolation and Boltzmann transport, 4 runs (3 atoms): from 3 s (3 bands, 96 irreducible k-points) to 18 s (4 bands, 1,456 irreducible k-points) on 4 vCPUs (AMD EPYC), summing to 31 s.", "BoltzTraP2, band interpolation and Boltzmann transport (3 atoms, 4 bands, 3,872 irreducible k-points): 1.8 min on 32 vCPUs (AMD EPYC).", "Together these used 71 vCPU-minutes."]}}